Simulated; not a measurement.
{"formula": "Ba2CaGa2P4", "space_group": "C2/m", "property": "orbital make-up of the electronic states", "method": {"name": "r²SCAN+rVV10, with Löwdin's projections of the states", "program": "our DFT code", "known_error": "In our tests on 61 crystals, our DFT code and VASP agreed within 0.05 eV on a centre and 1 point on a share nine times in ten, but another choice of orbitals often changes a share by 10 to 60% of itself, and typically moves a centre by 0.1 eV, or by 0.3 for an early metal's d and 0.7 for a metal's p."}, "notes": ["Our DFT code projects the states on free atoms' orbitals, made orthogonal by Löwdin's method, and our own script averages over energy, so counts and shares are approximate.", "A shell's centre is the mean energy of the middle 80% of its filled states, over all its element's atoms, and its marks are the means around their 10% and 90% points. Its count includes its share of the bonds, so a formally empty shell has one too.", "Energies are from the valence-band top, and states are counted down to −17 eV. A shell may have gaps between its marks, so its centre is a mean and needn't be a level. Weight in a distant band can pull a mark far out, and the centre too.", "The shares of the highest filled and the lowest empty state are means over any states that are degenerate with them. Those within 0.3 eV can differ, since a flatter band nearby can outweigh that state.", "The rest of the states lies in shells that aren't named, such as most elements' outer s, or in no orbital, as between the atoms. Most metals' empty p shells aren't projected on, so their neighbours' counts and shares take in part of that weight.", "The empty d shells of Ba and Ca are projected on for the shares, and not for the counts.", "The d shells of Ba and Ca are wide enough to take in part of the neighbours' states, so their weight in the filled states can be too high.", "These states are calculated without spin–orbit coupling, which would split Ba 5p."], "caution": "The crystal's structure or ground state is in some doubt; see the notes after the results.", "structure": {"cell": {"a": 15.546, "b": 4.024, "c": 7.554, "beta": 109.68}, "sites": [["Ba", "4i", 0.1253, 0, 0.549], ["Ca", "2a", 0, 0, 0], ["Ga", "4i", 0.3331, 0, 0.0229], ["P", "4i", 0.2109, 0, 0.1758], ["P", "4i", 0.4757, 0, 0.2511]], "relaxed_in": "r²SCAN+rVV10", "starting_structure": "a calculated one from the Alexandria database"}, "values": {"filled_shells": {"Ba 5p": {"electrons_per_atom": 6.0, "centre_eV": -13.44, "lower_mark_eV": -13.9, "upper_mark_eV": -12.5}, "Ga 4s": {"electrons_per_atom": 1.0, "centre_eV": -7.39, "lower_mark_eV": -11.7, "upper_mark_eV": -4.5}, "Ga 4p": {"electrons_per_atom": 1.9, "centre_eV": null, "lower_mark_eV": null, "upper_mark_eV": -1.9}, "P 3p": {"electrons_per_atom": 4.4, "centre_eV": -2.14, "lower_mark_eV": -5.1, "upper_mark_eV": -0.6}}, "shares_within_0.3_eV_of_the_valence_band_top_percent": {"P 3p": 80, "Ba 5d": 11, "Ca 3d": 2, "Ga 4p": 1, "Ga 4s": 1, "the rest": 4}, "shares_within_0.3_eV_of_the_conduction_band_bottom_percent": {"Ga 4s": 29, "Ga 4p": 21, "Ba 5d": 18, "P 3p": 15, "Ca 3d": 4, "the rest": 14}, "shares_of_the_highest_filled_state_percent": {"P 3p": 84, "Ba 5d": 10, "Ga 4p": 3, "Ga 4s": 1, "the rest": 3}, "shares_of_the_lowest_empty_state_percent": {"Ba 5d": 28, "Ga 4p": 22, "Ga 4s": 21, "P 3p": 9, "Ca 3d": 8, "the rest": 12}}, "ground_state": {"method": "r²SCAN+rVV10", "program": "our DFT code", "energy_above_hull_meV_per_atom": 0, "magnetic_order": "none"}, "notes_on_the_results": {"notes": ["Part of Ga 4p lies far down, among the s bands, which pull its lower mark down to −11.1 eV, and can pull its centre too, which comes out at −5.29 eV, so neither is given as a value.", "The highest energy at which Ba 5p holds most of the states is −13.04 eV, and the next band begins 0.90 eV above that.", "The remaining notes are on the crystal's structure and ground state.", "In r²SCAN+rVV10, a gap as narrow as this crystal's is often half the real one, or less."]}, "run_times": {"this_property": ["Our DFT code, r²SCAN+rVV10 single point with density of states, 2 runs (9 atoms, 256 k-points, 1,568-point k-mesh for the density of states): 34 s each on 16 vCPUs (AMD EPYC).", "Of these, the runs added for the analysis of the shells (methods run: r²SCAN+rVV10) used 9.1 vCPU-minutes.", "Of these, the runs added for the analysis of the band edges (methods run: r²SCAN+rVV10) used 9.1 vCPU-minutes.", "A calculation may also rest on runs that weren't added for it."]}}